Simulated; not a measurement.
{"formula": "LaAu2Zn", "space_group": "Pnma", "property": "plasma frequency and Fermi velocity", "method": {"name": "r²SCAN", "program": "The DFT code and BoltzTraP2 26.3.1", "known_error": "In our tests on 28 metals, its plasma frequencies missed the measured ones by 13% in the median and were mostly too high, most of all in the magnets Fe and FeSn, at 1.7 and 2.6 times the measured."}, "notes": ["BoltzTraP2 interpolated the bands from 1872 irreducible k-points. The sums over the Fermi surface are at 300 K, without spin–orbit coupling. The plasma frequency is Drude's, unscreened. All electrons are taken to have one mean free path λ, which isn't calculated. Correlations that make electrons heavier are left out."], "structure": {"cell": {"a": 8.093, "b": 7.276, "c": 5.781}, "sites": [["La", "4c", 0.0463, 0.25, 0.1468], ["Au", "8d", 0.1817, 0.0548, 0.5989], ["Zn", "4c", 0.3856, 0.25, 0.8597]], "relaxed_in": "r²SCAN", "starting_structure": "a calculated one from the Open Quantum Materials Database"}, "values": {"plasma_frequency_eV": 2.38, "rms_fermi_velocity_1e5_m_per_s": 3.15, "resistivity_times_mean_free_path_1e-16_ohm_m2": 29.4, "lowest_plasma_frequency_eV": 2.25, "highest_plasma_frequency_eV": 2.56, "resistivity_times_mean_free_path_along_best_axis_1e-16_ohm_m2": 26.8, "resistivity_times_mean_free_path_along_worst_axis_1e-16_ohm_m2": 32.2}, "ground_state": {"method": "r²SCAN", "program": "dft", "energy_above_hull_meV_per_atom": 19, "magnetic_order": "none"}, "notes_on_the_results": {"notes": ["The plasma frequency is 2.56 eV along c, 2.31 along b and 2.25 along a, with a root mean square of 2.38. On their own k-mesh, these sums have 0.47 states per eV and atom at the Fermi level.", "The resistivity times λ is 26.8 × 10⁻¹⁶ Ω m² along c, 29.7 along b and 32.2 along a, with a harmonic mean of 29.4.", "The remaining notes are on the crystal's structure and ground state.", "The crystal lies 19 meV per atom above another structure of this formula, one built by analogy with a form of PrAu₂Zn, in space group Pnma too but with its atoms arranged differently."]}, "run_times": {"this_property": ["r²SCAN single point with band energies, 11 runs (16 atoms, 144 k-points): from 39 s (bands at 120 k-points) to 1.8 min (bands at 624 k-points) on 16 vCPUs (Intel Xeon), summing to 13 min.", "BoltzTraP2, band interpolation and Boltzmann transport, 5 runs (16 atoms, 8 bands): from 2 s (54 irreducible k-points) to 20 s (1,872 irreducible k-points) on 4 vCPUs (Intel Xeon), summing to 30 s.", "Together these used 3.6 vCPU-hours."]}}